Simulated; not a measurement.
{"formula": "ScNiSb", "space_group": "F-43m", "property": "band gap", "method": {"name": "HSE06, without phonons or spin–orbit coupling, but for the values that name the coupling", "program": "dft", "known_error": "In our tests on eight compounds of Cr, Fe, Co or Ni without moments, HSE06's gap was always wider than the measured one, by 0.5 to 2.3 eV, about as much as it lay above plain r²SCAN's."}, "notes": ["HSE06's band edges were sought on its k-mesh, at points where the ground state's bands lie at or near their edges, and where its own levels pointed to a narrower gap. So a place that symmetry doesn't fix is usually taken from those bands, and is only rough.", "The change that spin–orbit coupling makes to the gap is from HSE06 made self-consistent with it.", "Coordinates of k are in the reciprocal axes of the conventional cell."], "structure": {"cell": {"a": 6.077}, "sites": [["Sc", "4a", 0, 0, 0], ["Ni", "4c", 0.25, 0.25, 0.25], ["Sb", "4b", 0.5, 0.5, 0.5]], "relaxed_in": "r²SCAN", "starting_structure": "a calculated one from the Materials Project"}, "values": {"band_gap_eV": 0.39, "gap_type": "indirect", "valence_top_at": "Γ", "conduction_bottom_at": "X", "least_direct_gap_eV": 1.55, "least_direct_gap_at": "near k = (0.2, 0.08, 0)", "band_gap_with_spin_orbit_eV": 0.35, "least_direct_gap_with_spin_orbit_eV": 1.5}, "measured": ["Measured: band gap 0.38 eV (Arrhenius fit of resistivity)."], "ground_state": {"method": "r²SCAN", "program": "dft", "energy_above_hull_meV_per_atom": 0, "band_gap_eV": 0.36, "band_gap_with_spin_orbit_eV": 0.33, "magnetic_order": "none"}, "run_times": {"this_property": ["HSE06 single point with band energies, 2 runs (3 atoms): 5 s (4×4×4 k-mesh, bands at 1 k-point) and 25 s (7×7×7 k-mesh, bands at 2 k-points) on 16 vCPUs.", "HSE06+SOC single point with band energies (3 atoms, 4×4×4 k-mesh, bands at 1 k-point): 19 s on 16 vCPUs (AMD EPYC).", "Together these used 13 vCPU-minutes."]}}